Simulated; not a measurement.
{"formula": "Zn2Mo3O8", "space_group": "P6_3mc", "property": "relaxed structure and ground state", "method": {"name": "vdW-DF-cx", "program": "VASP 6.6.1", "in_general": "The crystal is relaxed with density functional theory in VASP, a plane-wave PAW code, using vdW-DF-cx, a nonlocal van der Waals functional, with spin. DFT starts from a learned potential's guess (PET-MAD or PET-OMat) where that lies near the starting structure, and from the starting structure too where the guess goes far. A few collinear magnetic orders are tried wherever a moment survives, and the relaxation keeps the starting symmetry unless such an order lowers it. All this is at 0 K, for perfectly ordered crystals, without zero-point energy, spin–orbit coupling or a Hubbard U. VASP gives the energies, forces and stresses, and our own optimiser moves the atoms and the cell, with the stress corrected for the finite cutoff."}, "values": {"volume_Å3_per_atom": 10.96, "density_g_per_cm3": 6.37, "formation_energy_eV_per_atom": -1.909, "band_gap_eV": 1.67, "least_direct_gap_eV": 1.7, "magnetic_order": "none"}, "structure": {"cell": {"a": 5.758, "c": 9.923}, "sites": [["Zn", "2b", "1/3", "2/3", 0], ["Zn", "2b", "1/3", "2/3", 0.4328], ["Mo", "6c", 0.1457, 0.8543, 0.6991], ["O", "2a", 0, 0, 0.057], ["O", "2b", "1/3", "2/3", 0.8044], ["O", "6c", 0.1661, 0.8339, 0.3171], ["O", "6c", 0.4885, 0.5115, 0.5845]], "relaxed_in": "vdW-DF-cx", "starting_structure": "a measured one from the Crystallography Open Database", "before_relaxation": {"space_group": "P6_3mc", "cell": {"a": 5.784, "c": 9.9}, "sites": [["Zn", "2b", "1/3", "2/3", 0], ["Zn", "2b", "1/3", "2/3", 0.4353], ["Mo", "6c", 0.146, 0.854, 0.6986], ["O", "2a", 0, 0, 0.0567], ["O", "2b", "1/3", "2/3", 0.8034], ["O", "6c", 0.1672, 0.8328, 0.3152], ["O", "6c", 0.4884, 0.5116, 0.5823]]}}, "measured": ["Measured at an unlisted temperature: a = 5.784 Å and c = 9.900 Å (Abe et al., Journal of Solid State Chemistry, 2009; COD 1563740). The relaxed volume is 0.7% smaller. In the measured cell, the relaxed fractional coordinates put every atom within 0.04 Å of its measured place."], "notes_on_the_results": {"notes": ["Relaxed Zn₂Mo₃O₈: space group P6_3mc, 26 atoms in the primitive cell, 10.96 Å³ per atom, 6.37 g/cm³", "Neighbours: Zn1 has 4 O (1 at 1.94 and 3 at 1.97 Å) [ZnO₄ tetrahedron, angles 103 to 115°]. Zn2 has 6 O (3 at 2.03 and 3 at 2.16 Å) [ZnO₆ octahedron, angles 77 to 96°]. Mo has 6 O at 1.95 to 2.14 Å and 2 Mo at 2.52 Å [MoO₆ octahedron, angles 79 to 101°]. O1 has 3 Mo at 2.02 Å. O2 has 1 Zn at 1.94 Å and 3 Mo at 2.14 Å. O3 has 2 Mo at 1.95 Å and 1 Zn at 2.03 Å. O4 has 2 Zn at 1.97 and 2.16 Å and 2 Mo at 2.07 Å. The shortest Zn–Mo distance is 3.24 Å and Zn–Zn 3.39 Å.", "Formation energy: −1.909 eV per atom, from hcp Zn (space group P6_3/mmc), bcc Mo (space group Im-3m) and O₂ molecules.", "Magnetism: no moments survive from a start with parallel spins.", "Band gap (vdW-DF-cx): 1.67 eV, indirect, from a point near k = (0.29, 0.24, 0) to M. At their nearest, the two edges' k-points lie 0.29 Å⁻¹ apart. The least direct gap is 1.70 eV, at a point near k = (0.43, 0, 0). Here k is in the reciprocal axes of the conventional cell."]}, "run_times": {"this_calculation": ["The learned potential PET-MAD, first guess at the structure, which DFT may not use (26 atoms): 13 s on 4 vCPUs (AMD EPYC).", "VASP, vdW-DF-cx single point, 2 runs (26 atoms): 2.2 min (81 k-points) and 2.3 min (32 k-points, spin-polarised, light settings) on 32 vCPUs (AMD EPYC).", "The learned potential PET-OMat, finite-difference Hessian to precondition DFT's relaxation (26 atoms): 15 s on 4 vCPUs (AMD EPYC).", "VASP, vdW-DF-cx relaxation (26 atoms, 32 k-points, 4 steps): 4.3 min on 32 vCPUs (AMD EPYC).", "VASP, vdW-DF-cx single point with band energies (26 atoms, 48 k-points, bands at 74 k-points): 6.0 min on 32 vCPUs (AMD EPYC).", "Together these used 7.9 vCPU-hours."]}}